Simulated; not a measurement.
{"series": "Loss of X from InH2X as a radical, in the gas", "what_changes": "the ligand X", "about": "These values are gathered from the members' own records, and the series may have further members that aren't given here. A pair of members is compared in the methods that have both. The methods disagree on it if two put it in opposite orders, each by more than any stated margin, and it's otherwise too close to tell if one is within that margin. Signs are counted likewise. A percentage is null where the mean size is within the margin. Agreement between methods doesn't show that they're right.", "quantities": [{"quantity": "the reaction's enthalpy at 298 K, in kJ/mol", "methods_and_checks": ["Single points, in Gaussian bases, on PBE0-D3(BJ) structures, with shared vibrational and spin–orbit terms. CCSD(T) is in a triple-zeta basis, with MP2's correction to quadruple zeta. A member may never have been made. The check that follows covers only the members that are marked as within it. On 36 measured main-group bond enthalpies (nearly all to H, halogens or alkyls, and none of them to Ga or In), ωB97M-V is off by a mean of 10 kJ/mol (3.1%), and passes the marks that were set beforehand."], "members": [{"member": "InH3 (X = H)", "ωB97M-V": 303.3, "PBE0-D3(BJ)": 288.2, "r²SCAN-D4": 289.4, "ωB97M(2)": 301.5, "CCSD(T)": 301.3}, {"member": "InH2Me (X = Me)", "ωB97M-V": 272.5, "PBE0-D3(BJ)": 260.9, "r²SCAN-D4": 244.0, "ωB97M(2)": 273.7, "CCSD(T)": 268.7}, {"member": "InH2Et (X = Et)", "ωB97M-V": 248.1, "PBE0-D3(BJ)": 235.2, "r²SCAN-D4": 218.3, "ωB97M(2)": 251.4, "CCSD(T)": 248.8}, {"member": "InH2(nPr) (X = nPr, propyl)", "ωB97M-V": 253.4, "PBE0-D3(BJ)": 240.2, "r²SCAN-D4": 223.8, "ωB97M(2)": 256.8, "CCSD(T)": 254.5}, {"member": "InH2(iPr) (X = iPr, isopropyl)", "ωB97M-V": 228.0, "PBE0-D3(BJ)": 213.4, "r²SCAN-D4": 197.0, "ωB97M(2)": 233.3, "CCSD(T)": 232.6}, {"member": "InH2(iBu) (X = iBu, isobutyl)", "ωB97M-V": 257.8, "PBE0-D3(BJ)": 244.3, "r²SCAN-D4": 227.6, "ωB97M(2)": 260.8, "CCSD(T)": 258.4}, {"member": "InH2(tBu) (X = tBu, tert-butyl)", "ωB97M-V": 217.6, "PBE0-D3(BJ)": 200.2, "r²SCAN-D4": 185.1, "ωB97M(2)": 224.3, "CCSD(T)": 224.8}, {"member": "InH2(CF3) (X = CF3, trifluoromethyl)", "ωB97M-V": 273.7, "PBE0-D3(BJ)": 249.3, "r²SCAN-D4": 240.8, "ωB97M(2)": 269.2, "CCSD(T)": 266.6}, {"member": "InH2(vinyl) (X = vinyl, vinyl)", "ωB97M-V": 306.1, "PBE0-D3(BJ)": 292.2, "r²SCAN-D4": 275.9, "ωB97M(2)": 309.4, "CCSD(T)": 304.8}, {"member": "InH2Ph (X = Ph)", "ωB97M-V": 316.4, "PBE0-D3(BJ)": 300.8, "r²SCAN-D4": 283.0, "ωB97M(2)": 320.9, "CCSD(T)": 316.2}, {"member": "InH2(SiH3) (X = SiH3, silyl)", "ωB97M-V": 266.2, "PBE0-D3(BJ)": 255.3, "r²SCAN-D4": 242.7, "ωB97M(2)": 264.5, "CCSD(T)": 261.0}, {"member": "InH2(SiMe3) (X = SiMe3, trimethylsilyl)", "ωB97M-V": 265.7, "PBE0-D3(BJ)": 250.6, "r²SCAN-D4": 238.0, "ωB97M(2)": 263.7, "CCSD(T)": 261.7}, {"member": "InH2F (X = F)", "ωB97M-V": 498.4, "PBE0-D3(BJ)": 483.0, "r²SCAN-D4": 493.8, "ωB97M(2)": 497.6, "CCSD(T)": 495.4}, {"member": "InH2Cl (X = Cl)", "ωB97M-V": 414.4, "PBE0-D3(BJ)": 407.1, "r²SCAN-D4": 408.7, "ωB97M(2)": 411.6, "CCSD(T)": 406.1}, {"member": "InH2Br (X = Br)", "ωB97M-V": 353.2, "PBE0-D3(BJ)": 356.3, "r²SCAN-D4": 357.6, "ωB97M(2)": 361.6, "CCSD(T)": 358.6}, {"member": "InH2I (X = I)", "ωB97M-V": 289.6, "PBE0-D3(BJ)": 296.4, "r²SCAN-D4": 292.6, "ωB97M(2)": 301.4, "CCSD(T)": 298.1}, {"member": "InH2(NCO) (X = NCO, isocyanato)", "ωB97M-V": 395.2, "PBE0-D3(BJ)": 388.9, "r²SCAN-D4": 381.0, "ωB97M(2)": 401.9, "CCSD(T)": 396.7}, {"member": "InH2(NH2) (X = NH2, amido)", "ωB97M-V": 326.9, "PBE0-D3(BJ)": 313.1, "r²SCAN-D4": 305.1, "ωB97M(2)": 331.4, "CCSD(T)": 325.1}, {"member": "InH2(NHMe) (X = NHMe, methylamido)", "ωB97M-V": 291.8, "PBE0-D3(BJ)": 278.2, "r²SCAN-D4": 269.0, "ωB97M(2)": 299.2, "CCSD(T)": 296.4}, {"member": "InH2(NHtBu) (X = NHtBu, tert-butylamido)", "ωB97M-V": 298.5, "PBE0-D3(BJ)": 283.8, "r²SCAN-D4": 275.2, "ωB97M(2)": 306.3, "CCSD(T)": 303.7}, {"member": "InH2(NMe2) (X = NMe2, dimethylamido)", "ωB97M-V": 266.3, "PBE0-D3(BJ)": 253.0, "r²SCAN-D4": 243.5, "ωB97M(2)": 276.0, "CCSD(T)": 274.9}, {"member": "InH2(NEtMe) (X = NEtMe, ethylmethylamido)", "ωB97M-V": 264.7, "PBE0-D3(BJ)": 251.2, "r²SCAN-D4": 241.8, "ωB97M(2)": 274.4, "CCSD(T)": 273.8}, {"member": "InH2(NEt2) (X = NEt2, diethylamido)", "ωB97M-V": 261.3, "PBE0-D3(BJ)": 247.6, "r²SCAN-D4": 237.9, "ωB97M(2)": 271.3, "CCSD(T)": 271.6}, {"member": "InH2(NiPr2) (X = NiPr2, diisopropylamido)", "ωB97M-V": 263.0, "PBE0-D3(BJ)": 248.1, "r²SCAN-D4": 236.9, "ωB97M(2)": 271.7, "CCSD(T)": 271.1}, {"member": "InH2(hmds) (X = hmds, bis(trimethylsilyl)amido)", "ωB97M-V": 346.0, "PBE0-D3(BJ)": 329.8, "r²SCAN-D4": 317.3, "ωB97M(2)": 354.1, "CCSD(T)": 354.7}, {"member": "InH2(OH) (X = OH, hydroxo)", "ωB97M-V": 387.4, "PBE0-D3(BJ)": 373.2, "r²SCAN-D4": 375.6, "ωB97M(2)": 393.1, "CCSD(T)": 389.2}, {"member": "InH2(OMe) (X = OMe, methoxo)", "ωB97M-V": 322.6, "PBE0-D3(BJ)": 306.1, "r²SCAN-D4": 304.8, "ωB97M(2)": 331.6, "CCSD(T)": 332.9}, {"member": "InH2(OEt) (X = OEt, ethoxo)", "ωB97M-V": 323.7, "PBE0-D3(BJ)": 307.0, "r²SCAN-D4": 305.7, "ωB97M(2)": 333.9, "CCSD(T)": 336.1}, {"member": "InH2(OiPr) (X = OiPr, isopropoxo)", "ωB97M-V": 332.3, "PBE0-D3(BJ)": 315.5, "r²SCAN-D4": 313.9, "ωB97M(2)": 341.8, "CCSD(T)": 343.0}, {"member": "InH2(OSiMe3) (X = OSiMe3, trimethylsiloxo)", "ωB97M-V": 402.2, "PBE0-D3(BJ)": 384.5, "r²SCAN-D4": 381.1, "ωB97M(2)": 410.9, "CCSD(T)": 412.9}, {"member": "InH2(SH) (X = SH, sulfanyl)", "ωB97M-V": 333.1, "PBE0-D3(BJ)": 327.9, "r²SCAN-D4": 323.7, "ωB97M(2)": 334.1, "CCSD(T)": 329.0}, {"member": "InH2(SMe) (X = SMe, methanethiolato)", "ωB97M-V": 303.7, "PBE0-D3(BJ)": 297.5, "r²SCAN-D4": 292.6, "ωB97M(2)": 306.5, "CCSD(T)": 303.7}], "agreement": {"margin": 4.0, "all methods": {"on_each_member's_sign": {"agree": 32, "disagree": 0}, "on_each_pair's_order": {"agree": 436, "disagree": 26, "too_close_to_tell": 34}}, "PBE0-D3(BJ) against ωB97M-V": {"on_each_member's_sign": {"agree": 32, "disagree": 0}, "on_each_pair's_order": {"agree": 459, "disagree": 5, "too_close_to_tell": 32}, "mean_difference": -12.6, "mean_absolute_difference_as_percent_of_the_mean_size": 4.3, "mean_absolute_difference_in_changes_between_members_as_percent_of_their_mean_size": 8.8}, "r²SCAN-D4 against ωB97M-V": {"on_each_member's_sign": {"agree": 32, "disagree": 0}, "on_each_pair's_order": {"agree": 452, "disagree": 6, "too_close_to_tell": 38}, "mean_difference": -20.6, "mean_absolute_difference_as_percent_of_the_mean_size": 6.8, "mean_absolute_difference_in_changes_between_members_as_percent_of_their_mean_size": 17.2}, "ωB97M(2) against ωB97M-V": {"on_each_member's_sign": {"agree": 32, "disagree": 0}, "on_each_pair's_order": {"agree": 452, "disagree": 5, "too_close_to_tell": 39}, "mean_difference": 4.9, "mean_absolute_difference_as_percent_of_the_mean_size": 1.9, "mean_absolute_difference_in_changes_between_members_as_percent_of_their_mean_size": 7.8}, "CCSD(T) against ωB97M-V": {"on_each_member's_sign": {"agree": 32, "disagree": 0}, "on_each_pair's_order": {"agree": 451, "disagree": 11, "too_close_to_tell": 34}, "mean_difference": 2.79, "mean_absolute_difference_as_percent_of_the_mean_size": 1.7, "mean_absolute_difference_in_changes_between_members_as_percent_of_their_mean_size": 10.4}}}, {"quantity": "the length of the bond that breaks, in Å", "methods_and_checks": ["Relaxed in PBE0-D3(BJ), in the DFT code. On 33 measured gas-phase bond lengths, PBE0-D3(BJ) is off by a mean of 0.009 Å (0.5%), and passes the marks that were set beforehand."], "members": [{"member": "InH3 (X = H)", "PBE0-D3(BJ)": 1.725}, {"member": "InH2Me (X = Me)", "PBE0-D3(BJ)": 2.153}, {"member": "InH2Et (X = Et)", "PBE0-D3(BJ)": 2.166}, {"member": "InH2(nPr) (X = nPr, propyl)", "PBE0-D3(BJ)": 2.168}, {"member": "InH2(iPr) (X = iPr, isopropyl)", "PBE0-D3(BJ)": 2.181}, {"member": "InH2(iBu) (X = iBu, isobutyl)", "PBE0-D3(BJ)": 2.17}, {"member": "InH2(tBu) (X = tBu, tert-butyl)", "PBE0-D3(BJ)": 2.194}, {"member": "InH2(CF3) (X = CF3, trifluoromethyl)", "PBE0-D3(BJ)": 2.229}, {"member": "InH2(vinyl) (X = vinyl, vinyl)", "PBE0-D3(BJ)": 2.136}, {"member": "InH2Ph (X = Ph)", "PBE0-D3(BJ)": 2.14}, {"member": "InH2(SiH3) (X = SiH3, silyl)", "PBE0-D3(BJ)": 2.576}, {"member": "InH2(SiMe3) (X = SiMe3, trimethylsilyl)", "PBE0-D3(BJ)": 2.589}, {"member": "InH2F (X = F)", "PBE0-D3(BJ)": 1.962}, {"member": "InH2Cl (X = Cl)", "PBE0-D3(BJ)": 2.345}, {"member": "InH2Br (X = Br)", "PBE0-D3(BJ)": 2.481}, {"member": "InH2I (X = I)", "PBE0-D3(BJ)": 2.674}, {"member": "InH2(NCO) (X = NCO, isocyanato)", "PBE0-D3(BJ)": 2.048}, {"member": "InH2(NH2) (X = NH2, amido)", "PBE0-D3(BJ)": 2.009}, {"member": "InH2(NHMe) (X = NHMe, methylamido)", "PBE0-D3(BJ)": 2.012}, {"member": "InH2(NHtBu) (X = NHtBu, tert-butylamido)", "PBE0-D3(BJ)": 2.016}, {"member": "InH2(NMe2) (X = NMe2, dimethylamido)", "PBE0-D3(BJ)": 2.019}, {"member": "InH2(NEtMe) (X = NEtMe, ethylmethylamido)", "PBE0-D3(BJ)": 2.025}, {"member": "InH2(NEt2) (X = NEt2, diethylamido)", "PBE0-D3(BJ)": 2.026}, {"member": "InH2(NiPr2) (X = NiPr2, diisopropylamido)", "PBE0-D3(BJ)": 2.024}, {"member": "InH2(hmds) (X = hmds, bis(trimethylsilyl)amido)", "PBE0-D3(BJ)": 2.057}, {"member": "InH2(OH) (X = OH, hydroxo)", "PBE0-D3(BJ)": 1.994}, {"member": "InH2(OMe) (X = OMe, methoxo)", "PBE0-D3(BJ)": 1.988}, {"member": "InH2(OEt) (X = OEt, ethoxo)", "PBE0-D3(BJ)": 1.989}, {"member": "InH2(OiPr) (X = OiPr, isopropoxo)", "PBE0-D3(BJ)": 1.987}, {"member": "InH2(OSiMe3) (X = OSiMe3, trimethylsiloxo)", "PBE0-D3(BJ)": 1.986}, {"member": "InH2(SH) (X = SH, sulfanyl)", "PBE0-D3(BJ)": 2.391}, {"member": "InH2(SMe) (X = SMe, methanethiolato)", "PBE0-D3(BJ)": 2.377}]}]}